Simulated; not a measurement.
{"formula": "PbRe2O8", "space_group": "P31m", "property": "refractive index and optical absorption", "method": {"name": "r²SCAN by independent particles, moved to HSE06's gap, without excitons, local fields, phonons or spin–orbit coupling", "program": "dft", "known_error": "In our tests on 54 crystals with direct gaps over 1.2 eV, it missed the refractive index measured below the gap by 3% on average, while Abbe numbers were about a quarter too high, and absorption near the edge was often only half the measured."}, "notes": ["If p, d or f levels of Pb and Re form a band edge, spin–orbit coupling mixes them, which can brighten a weak or forbidden transition, though not one that parity forbids.", "The onsets share the error of HSE06's gap. In our tests on 35 oxides of early transition metals to which it gave over 4 eV, HSE06's gap was always wider than the measured one, mostly an edge of absorption, by 1.0 eV on average.", "The remaining notes are on the crystal's structure and ground state.", "The gap in r²SCAN is typically 20 to 30% too narrow, by our tests.", "With spin–orbit coupling a gap in r²SCAN is usually too narrow, so it needn't be nearer the real one than the gap without."], "caution": "Some of these results are doubtful; see the notes after them.", "structure": {"cell": {"a": 11.362, "c": 4.65}, "sites": [["Pb", "1a", 0, 0, 0], ["Pb", "2b", "1/3", "2/3", 0.4539], ["Re", "3c", 0.2882, 0, 0.4886], ["Re", "3c", 0.6206, 0, 0.9864], ["O", "3c", 0.1426, 0, 0.6037], ["O", "3c", 0.2864, 0, 0.1209], ["O", "3c", 0.6154, 0, 0.6188], ["O", "3c", 0.7669, 0, 0.0894], ["O", "6d", 0.1446, 0.4335, 0.6031], ["O", "6d", 0.1473, 0.6235, 0.1018]], "relaxed_in": "r²SCAN", "starting_structure": "a calculated one from the Materials Project"}, "values": {"refractive_index_at_long_wavelengths": 2.06, "electronic_permittivity": 4.26, "refractive_index_at_589_nm": 2.12, "refractive_index_at_589_nm_by_polarisation": {"across c": 2.14, "along c": 2.09}, "birefringence_at_long_wavelengths": 0.036, "birefringence_at_589_nm": 0.042, "abbe_number": 26, "onset_of_direct_absorption_at_1_per_μm_eV": 5.05, "onset_above_band_gap_eV": 0.0, "onset_of_direct_absorption_at_10_per_μm_eV": 5.15, "direct_absorption_at_589_nm_per_μm": 0, "efficiency_of_an_ideal_solar_cell_0.5_μm_thick_by_direct_absorption_percent": 0.0}, "ground_state": {"method": "r²SCAN", "program": "dft", "energy_above_hull_meV_per_atom": 0, "magnetic_order": "none"}, "notes_on_the_results": {"notes": ["Every transition is moved up by 0.90 eV, which makes the least direct gap 5.05 eV, as in HSE06. That is also its band gap.", "The transition across r²SCAN's least direct gap, at L, is weak: its Kane energy 2|p|²/m is 0.44 eV, as a mean over polarisations (0.63 across c and 0.08 along c). The first transition at that point whose mean Kane energy is 1 eV or more lies 0.17 eV higher.", "The polarisations' onsets lie close together: their spread, from where one reaches 1 per μm to where all do, is 0.01 eV.", "Up to 12 eV, the mean ε₂, smoothed by 0.1 eV, has peaks of 8.6 at 6.0 eV, 5.2 at 7.3 eV, 5.1 at 8.5 eV and 5.9 at 9.7 eV.", "Spin–orbit coupling, which is left out, narrows the least direct gap by 0.29 eV, and may move the onsets by as much.", "The remaining notes are on the crystal's structure and ground state.", "The ground state's band edges weren't searched for again with spin–orbit coupling, so its gap with that may be too wide."]}, "run_times": {"this_property": ["HSE06 single point (33 atoms, 16 k-points): 32 s on 16 vCPUs (AMD EPYC).", "r²SCAN single point with independent-particle optics (33 atoms, 54 k-points, 275 bands, k·p interpolation between the k-points): 3.3 min on 4 vCPUs (AMD EPYC).", "r²SCAN single point with independent-particle optics (33 atoms, 54 k-points, 1 k-point for the optics, 90 empty bands): 94 s on 4 vCPUs (AMD EPYC).", "Together these used 28 vCPU-minutes."]}}